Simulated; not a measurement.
{"formula": "Ca2Mg3Cu4", "space_group": "C2/m", "property": "optical response and colour of a metal", "method": {"name": "r²SCAN", "program": "dft", "known_error": "In our tests on 21 metals, its reflectance near 633 nm missed the measured one by 4 percentage points in the median, but by 19 to 28 in copper, TiN and AuAl₂, and in an earlier test by 38 in VN."}, "notes": ["The spectrum is that of independent particles, without local fields or spin–orbit coupling. The free electrons' damping isn't calculated, but taken as 0.1 eV. The transitions between bands are smeared by 0.1 eV, and their lifetimes, which would smooth peaks and dips, are left out.", "A reflectance is a flat surface's at normal incidence, and the colour is that of its mirror reflection in daylight. They and ε are means over polarisations. The film is free-standing and has that mean ε, and the sunlight is AM1.5G. The sphere is far smaller than the wavelength, and a value for a range is a mean over photon energy.", "r²SCAN puts the filled d bands of Cu too high, so any transitions from them begin too low, in a true metal by some tenths of an eV.", "The lowest plasmon is taken as the first energy at which ε₁ rises through zero with an ε₂ under 2, or under 5 if that zero is sharp. The strongest peak of energy loss can lie far higher. Over 8 eV ε₁ often grazes zero, so the plasmon can be many eV wide, and another zero could have counted. Its energy hasn't been tested against measurement."], "values": {"unscreened_plasma_energy_of_free_electrons_eV": 5.11, "least_unscreened_plasma_energy_over_polarisations_eV": 4.35, "polarisation_of_plasmon_and_onset": "in the direction in which the crystal conducts best", "lowest_plasmon_eV": 10.73, "interband_onset_eV": null, "reflectance_percent": {"450 nm": 63, "550 nm": 77, "633 nm": 79, "650 nm": 79}, "permittivity_at_633_nm": {"ε1": -17, "ε2": 10}, "interband_ε2": {"0.5 eV": 95, "0.75 eV": 59, "1 eV": 40, "1.25 eV": 28, "1.5 eV": 19, "2 eV": 9.4, "3 eV": 5.6, "5 eV": 3.4}, "plasmonic_quality_−ε1/ε2_at_633_nm": 1.6, "colour_CIELAB": {"L*": 90, "a*": -1, "b*": 10, "C*": 10}, "sunlight_absorbed_by_an_opaque_piece_percent": 24, "daylight_through_a_10_nm_film_percent": 39, "width_of_hyperbolic_range_eV": 0.0, "absorption_of_a_small_sphere_in_water_um2_per_um3": {"400 to 700 nm": 26, "700 to 1350 nm": 3.1}, "mean_interband_ε2_from_800_to_2500_nm": 44}, "structure": {"cell": {"a": 15.463, "b": 4.182, "c": 5.572, "beta": 98.58}, "sites": [["Ca", "4i", 0.3348, 0, 0.9162], ["Mg", "2a", 0, 0, 0], ["Mg", "4i", 0.1046, 0, 0.5487], ["Cu", "4i", 0.2687, 0, 0.4053], ["Cu", "4i", 0.4964, 0, 0.2864]], "relaxed_in": "r²SCAN", "starting_structure": "a calculated one from the Alexandria database"}, "ground_state": {"method": "r²SCAN", "program": "dft", "energy_above_hull_meV_per_atom": 61, "magnetic_order": "none"}, "notes_on_the_results": {"notes": ["The free electrons' plasma energy is 5.11 eV (6.0 along b, 4.9 at 13° from c and 4.4 at 22° from a). The plasmon is given for light polarised in the direction in which the crystal conducts best. With the transitions between bands, the lowest plasmon lies at 10.73 eV, where that polarisation's ε₁ rises through zero and ε₂, with the free electrons' part, is 0.69.", "For light polarised in the direction in which the crystal conducts best, the ε₂ of the transitions between bands is already over 1 at 0.3 eV, the lowest energy that is looked at, so no onset is given. A clear window, in which it stays under 1 just above the plasmon, is looked for only where the plasmon lies under 5 eV.", "At 633 nm, depending on the polarisation, the reflectance runs from 76 to 84%, a contrast of 9 points by the unrounded values.", "The absorption of a small sphere of it in water has no strong, clear peak between 0.5 and 5 eV, but rises to 133 μm² per μm³ by 5 eV. The sphere's plasmon needs ε₁ near −3.5 and a small ε₂."]}, "run_times": {"this_property": ["r²SCAN single point with independent-particle optics (9 atoms, 360 k-points, 180-point k-mesh for the optics, 127 bands, k·p interpolation between the k-points): 2.5 min on 4 vCPUs (AMD EPYC)."]}}